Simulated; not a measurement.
{"formula": "CsAc3F10", "space_group": "Fm-3m", "property": "relaxed structure and formation energy", "method": {"name": "r²SCAN", "program": "dft", "known_error": "On oxides and halides in our tests, it missed measured formation enthalpies by 0.07 eV per atom and volumes by 1% on average."}, "notes": ["A learned potential took the relaxation's first steps, and DFT finished it. No distortion of lower symmetry was looked for, except any that an order of spins or orbitals brings, so the crystal may be unstable against one.", "The values with spin–orbit coupling rest on a further run, with no atom moved. All the others leave it out.", "The hull is built from a list of measured and predicted phases of these elements, in the same method. Most of those were relaxed by a learned potential and then loosely by DFT, which in a few left the potential's cell as it was.", "A label such as F1 counts that element's sites, in the structure's order.", "The formation energy is relative to bcc Cs, fcc Ac and F₂ molecules.", "Our list of phases has no other structure of this formula, so none was compared.", "Actinium has no stable isotope, so this crystal is radioactive.", "The gap of a halide in r²SCAN is typically 25 to 35% too narrow, by our tests.", "With spin–orbit coupling a gap in r²SCAN is usually too narrow, so it needn't be nearer the real one than the gap without."], "caution": "Some of these results are doubtful; see the notes after them.", "structure": {"cell": {"a": 12.818}, "sites": [["Cs", "8c", 0.25, 0.25, 0.25], ["Ac", "24e", 0.2603, 0, 0], ["F", "32f", 0.3902, 0.3902, 0.3902], ["F", "48h", 0, 0.1654, 0.1654]], "relaxed_in": "r²SCAN", "before_relaxation": {"source": "a calculated one from the Alexandria database", "space_group": "Fm-3m", "cell": {"a": 12.894}, "sites": [["Cs", "8c", 0.25, 0.25, 0.25], ["Ac", "24e", 0.2595, 0, 0], ["F", "32f", 0.3902, 0.3902, 0.3902], ["F", "48h", 0, 0.1642, 0.1642]]}}, "values": {"formation_energy_eV_per_atom": -4.297, "energy_above_hull_meV_per_atom": 43, "cohesive_energy_eV_per_atom": 5.73, "band_gap_eV": 7.01, "gap_is_direct": false, "least_direct_gap_eV": 7.03, "density_g_per_cm3": 6.33, "volume_Å3_per_atom": 18.81, "magnetic_order": "none", "formation_energy_with_spin_orbit_eV_per_atom": -4.293, "band_gap_with_spin_orbit_eV": 6.8, "least_direct_gap_with_spin_orbit_eV": 6.8, "dimensions_of_bonding": 3, "is_polar": false, "nearest_neighbours_Å": {"Ac–F": 2.44, "Cs–F": 3.11}, "neighbours": {"Cs": "16 F (4 at 3.11 and 12 at 3.55 Å)", "Ac": "8 F (4 at 2.44 and 4 at 2.59 Å) [AcF₈ square antiprism]", "F1": "3 Ac at 2.59 Å and 1 Cs at 3.11 Å", "F2": "2 Ac at 2.44 Å (150° apart) and 2 Cs at 3.55 Å"}, "lowest_mixture_of_other_formulas": [{"formula": "AcF3", "space_group": "P6_3cm", "share_of_atoms": 0.571, "formation_energy_eV_per_atom": -4.577, "structure_is_by_analogy": true}, {"formula": "CsAcF4", "space_group": "Pnma", "share_of_atoms": 0.429, "formation_energy_eV_per_atom": -4.025, "structure_is_by_analogy": true}], "energy_above_that_mixture_meV_per_atom": 43}, "notes_on_the_results": {"notes": ["Through its 8 F, Ac shares edges with 4 Ac, and corners with 4 Ac. That count leaves out Cs.", "No moments survive from a start with parallel spins.", "The band gap is indirect, from X to Γ. The least direct gap lies at Γ.", "Its band edges weren't searched for again with spin–orbit coupling, so its gap with that may be too wide."]}, "run_times": {"relaxation_and_ground_state": ["The learned potential PET-MAD, first guess at the structure, which DFT may not use (28 atoms): 11 s on 4 vCPUs (Intel Xeon).", "r²SCAN single point, 3 runs (28 atoms): from 26 s (16 k-points) to 47 s (4×4×4 k-mesh) on 4 vCPUs (Intel Xeon), summing to 1.8 min.", "r²SCAN relaxation (28 atoms, 16 k-points, 5 steps): 1.8 min on 4 vCPUs (Intel Xeon).", "r²SCAN single point with band energies (28 atoms, 16 k-points, bands at 22 k-points): 20 s on 16 vCPUs (Intel Xeon).", "r²SCAN single point with band energies (28 atoms, 16 k-points, bands at 11 k-points): 47 s on 4 vCPUs (Intel Xeon).", "r²SCAN+SOC single point with band energies (28 atoms, 16 k-points, bands at 8 k-points): 2.7 min on 16 vCPUs (Intel Xeon).", "Together these used 67 vCPU-minutes."]}}